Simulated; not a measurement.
{"formula": "Na2Ti3O7", "space_group": "P2_1/m", "property": "the optical frequencies, with the atoms that move in each", "method": {"name": "lattice dynamics at Γ, starting from the crystal as relaxed in optB88-vdW", "program": "VASP 6.6.1", "run_in": "optB88-vdW", "as_run": ["VASP calculated the vibrations at Γ from displacements in optB88-vdW, for the relaxed crystal."], "in_general": "The harmonic frequencies at the zone centre of the primitive cell are calculated in the ground state's own method and magnetic order, for a metal or an insulator. They leave out the longitudinal shift, anharmonicity and the rest of the zone, so they can't show that a crystal is stable. Against 15 or more crystals' measurements, r²SCAN's and HSE06's highest frequency was typically 2 or 3% off, more if soft. Our DFT code gives the force constants, or VASP the forces on displaced atoms, from which our own scripts take them. The scripts impose the crystal's symmetry and the acoustic sum rule, and find the modes."}, "notes": ["VASP calculated the vibrations at Γ from displacements in optB88-vdW, for the relaxed crystal."], "values": {"lowest_optical_vibration_at_Γ_in_cm⁻¹": 73, "highest_vibration_at_Γ_without_the_longitudinal_shift_in_cm⁻¹": 883}, "structure": {"cell": {"a": 8.574, "b": 3.8, "c": 9.173, "beta": 101.8}, "sites": [["Na", "2e", -0.0006, 0.25, 0.158], ["Na", "2e", 0.1828, 0.25, 0.587], ["Ti", "2e", 0.5306, 0.25, 0.2797], ["Ti", "2e", 0.6481, 0.25, 0.9856], ["Ti", "2e", 0.7499, 0.25, 0.6762], ["O", "2e", 0.3025, 0.25, 0.3166], ["O", "2e", 0.4144, 0.25, 0.0433], ["O", "2e", 0.515, 0.25, 0.7536], ["O", "2e", 0.6486, 0.25, 0.463], ["O", "2e", 0.72, 0.25, 0.1885], ["O", "2e", 0.8269, 0.25, 0.9095], ["O", "2e", 0.9453, 0.25, 0.6527]], "relaxed_in": "optB88-vdW", "starting_structure": "a measured one from the Crystallography Open Database"}, "notes_on_the_results": {"notes": ["Optical vibrations at Γ in cm⁻¹, each with the element that has the largest share of its kinetic energy: 73 (90% Na), 73 (87% Na), 100 (38% Ti), 111 (63% Ti), 116 (88% Na), 116 (61% Na), 117 (62% Na), 118 (82% Na), 137 (68% Na), 148 (53% O), 151 (45% Na), 151 (53% O), 156 (69% Na), 166 (35% Ti), 167 (73% Ti), 188 (45% Na), 190 (68% Ti), 190 (61% Ti), 199 (53% Na), 213 (79% O), 214 (47% Na), 219 (83% O), 224 (46% Ti), 225 (42% Na), 227 (52% Na), 244 (63% O), 247 (70% O), 249 (67% O), 251 (35% Na), 268 (69% O), 270 (54% Ti), 274 (51% Ti), 276 (80% O), 279 (77% O), 281 (57% O), 284 (72% O), 289 (75% O), 299 (54% O), 305 (79% O), 307 (54% O), 321 (72% O), 332 (52% O), 339 (84% O), 370 (79% O), 371 (84% O), 383 (95% O), 394 (70% O), 423 (88% O), 431 (89% O), 449 (95% O), 460 (90% O), 465 (91% O), 467 (85% O), 481 (85% O), 504 (94% O), 529 (73% O), 540 (78% O), 556 (72% O), 561 (97% O), 602 (98% O), 626 (99% O), 647 (67% O), 664 (69% O), 695 (89% O), 720 (88% O), 797 (79% O), 816 (81% O), 862 (77% O), 883 (82% O). In a polar crystal these are the transverse frequencies.", "Each element's frequency in cm⁻¹, if one of its atoms moved in every primitive cell, all in step, with the other atoms held, as a root mean square over sites and directions: Na 169, Ti 342 and O 453. That leaves out the forces between an atom and its own copies, the nearest 3.8 Å away, so an atom that moved alone could be far faster. The root mean square of all the frequencies at Γ, with the three acoustic ones as zero, is 392 cm⁻¹."]}, "run_times": {"this_calculation": ["VASP, optB88-vdW forces in one displaced cell for Γ phonons, 48 runs (24 atoms, 36 k-points): 3.0 to 9.3 min each on 16 vCPUs, summing to 3.7 h."]}}